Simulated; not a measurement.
{"reaction": "[Ge(C₃H₂O₄)₂(H₂O)₂] ⇌ [Ge(C₃H₂O₄)₂(OH)(H₂O)]⁻ + H⁺", "what": "Loss of a proton from Ge(IV) with 2 × malonate, at a net charge of 0", "ligand": {"name": "malonate", "as_a_neutral_molecule": "C₃H₄O₄", "SMILES_without_its_movable_protons,_and_with_its_donors_numbered": "[O-:1]C(=[O:2])CC([O-:3])=[O:4]"}, "about": "An equilibrium in water at 25 °C and infinite dilution, of the sort that decides what wet etches, cleans and polishes dissolve and keep in solution. A complex here has one central atom, and is given in its lowest form found, with whatever number of bound waters that has. Ions and ligands are crossed to fill series, so many of these species would really precipitate, polymerise or react further, or form too slowly to be seen, and none of that is considered.", "series": ["Loss of a proton from M(IV) with 2 × malonate, at a net charge of 0", "Loss of a proton from Ge(IV) with 2 × L, at a net charge of 0", "Loss of a proton from Ge(IV) with n × malonate, at a net charge of 0", "Loss of a proton from Ge(IV) with 2 × malonate, at a net charge of q"], "method": {"solvent": "There are two models of the water, both inside a continuum. The fuller one gives each solute 12 explicit outer waters, beyond any that are bound to its centre. The other has no outer waters. The continuum has no hydrogen bonds, and hydrates small or highly charged ions too weakly, so without outer waters a reaction that neutralises charge is often too favourable by many powers of ten.", "structures": "The learned potential OrbMol-v2, with a cheap continuum and corrections from DFT, searched the number of bound waters, the donors, the protons' places, the shape and the conformation. The lowest forms were then relaxed in B3LYP-D4 by PySCF, in C-PCM water with SMD's radii, with def2-SVP on H to F, def2-TZVP on heavier atoms (less the main groups' f functions), and diffuse functions on N, chalcogens and halogens. They were ranked by their free energy in ωB97M-V, the main method, less 8 kJ/mol for each bound water, which is our estimate of its gain from outer waters. The lowest was given outer waters, as were any close second and any likely form with one or two more bound waters, which may last only among outer ones. The lowest of those was then taken, by that method and the potential's vibrations, or by DFT's own where those were in doubt. It's used in every method. The model with no outer waters uses the form from which that cluster was begun, which needn't be its own lowest. Except under its clusters, a species is described below as it is with no outer waters.", "outer_waters": "The learned potential searched about 250 arrangements of the outer waters on that form, and B3LYP-D4 relaxed the whole of the likeliest cluster in which the solute keeps its protons and ligands. Its vibrations are from one-sided differences of DFT's forces, less the potential's estimate of their anharmonic error. A solute X has the chemical potential of X(H₂O)₁₂, less that of (H₂O)₁₂ at a twelfth of the liquid's concentration. One minimum so stands for the liquid's many arrangements. Bound waters may come off as it relaxes, which leaves more than 12 outer ones, and those further ones are subtracted at water's own chemical potential. The solute's conformation isn't searched again among the waters, so it may keep an inner hydrogen bond that they would really open. A free ligand, or an ion with only water's ligands, usually has the mean of two or three independent searches. Any CCSD(T) value with outer waters is ωB97M-V's, plus what CCSD(T) changes in the reaction without them, in which each proton is for this counted as H₃O⁺ less H₂O. There is none if a species has another form among the waters.", "free_energies": "All methods share the terms for nuclear motion: a rigid rotor with B3LYP-D4's unscaled harmonic vibrations, from differences of its forces, with Grimme's free-rotor entropy for modes under about 100 cm⁻¹. Small imaginary wavenumbers, which waters' nearly free turns often give, count as real. The terms include the spin's multiplicity and the symmetry number, which for a complex and its clusters is that of its donors on the nearest ideal polyhedron, halved if it's chiral and its ligand isn't. A linear complex has the whole molecule's, if that is larger. Other forms, conformers and orbital degeneracy aren't counted. Solutes are at 1 mol/L, and water is the pure liquid.", "energies": "Final energies are single points by PySCF, in the def2-TZVPD basis with density fitting, in SMD's continuum of water at 25 °C, with SMD18's radii for Br and I and at least 2 Å for each metal. Elements past Kr have def2's scalar-relativistic core potentials, and there is no other relativity, no spin–orbit coupling and no counterpoise correction. The second continuum is C-PCM, with 1.2 times the van der Waals radii (1.32 Å for H, and at least 2.4 Å for metals) and no surface tensions. The values in a vacuum are on the same structures. There most ions with two or more negative charges don't bind their last electrons, which only the basis holds in.", "water": "With outer waters, a water molecule's chemical potential is the step from (H₂O)₁₂ to (H₂O)₁₃, by the means of about 16 searches of each. Without them, it's that of one molecule in the continuum, at 55.34 mol/L.", "protons": "With outer waters, the proton's chemical potential is calculated, as the step from (H₂O)₁₂ to H⁺(H₂O)₁₂. Without them it isn't calculated: its hydration free energy is −1112.5 kJ/mol, which Tissandier and colleagues derived from measurements (as given by Kelly, Cramer and Truhlar, J. Phys. Chem. B 111, 408).", "properties": "Charges, spins and Wiberg's bond orders are of ωB97M-V's orbitals in SMD, in intrinsic atomic orbitals that are built on the free atoms' Hartree–Fock orbitals. The frontier levels are that calculation's too, where the lowest empty one is often a diffuse state, and the dipole is about the centre of mass.", "tests": "Of 464 species that were searched again with twice the starts, 13 came out over 14 kJ/mol lower with outer waters, which is 2.5 powers of ten in a constant, and 13 as much higher. The largest fall was 25 kJ/mol. Of 925 searches of outer waters on ions that had several, 1 ended over 25 kJ/mol above their middle one, or the lower of two. Such a stray is left out, but wouldn't be noticed in a complex with a ligand, which nearly always has only one. In 189 reactions with no outer waters, ωB97M-V/def2-QZVPPD was 2.9 kJ/mol from the main method on average (4.2% of their free energies' mean size). In 189 reactions with no outer waters, ωB97M-V by Psi4 was 0.9 kJ/mol from the main method on average (1.3% of their free energies' mean size).", "runs": "The runs below include those on rival forms, whose warnings needn't apply to the forms that are used."}, "results": [{"model": "with 12 outer waters", "equation": "[Ge(C₃H₂O₄)₂(H₂O)₂] ⇌ [Ge(C₃H₂O₄)₂(OH)(H₂O)]⁻ + H⁺", "known_error": "Against 183 pKa values of complexes and oxoacids that were measured, or follow from measured constants, ωB97M-V's values with 12 outer waters were 1.6 powers of ten off on average (26% of their mean size), with a mean error of −0.3. The other methods' average misses were: PBE0-D3(BJ) 2.2, r²SCAN-D4 2.6, CCSD(T) 2.1 (on 81). Between like-charged cases that differ only in the ion or the ligand, the 1548 changes were off by 55% of their measured mean size, and 90% of the 1221 of a power of ten or more had the right sign. Within one oxidation state, the 563 changes were off by 80% of their measured mean size, and 85% of the 362 of a power of ten or more had the right sign. The check of ωB97M-V, whose marks were 2 powers of ten, 50% and 85%, was missed. For the 50 with this case's charges, the mean error was −1.0, with a standard deviation of 2.2. For the 2 with this ion, the mean error was −1.4. Too few have this ligand to give an error for those.", "scatter": "Independent searches of one solute's outer waters scatter by about 6 kJ/mol, which here is a standard deviation of about 1.4 in the value.", "pKa": {"ωB97M-V": 0.1, "PBE0-D3(BJ)": -0.3, "r²SCAN-D4": -0.6}, "agreement": "The 3 methods differ in sign, and span 0.7. They share the structures and the model of the water, whose errors aren't in that spread."}, {"model": "with no outer waters", "equation": "[Ge(C₃H₂O₄)₂(H₂O)₂] ⇌ [Ge(C₃H₂O₄)₂(OH)(H₂O)]⁻ + H⁺", "known_error": "Against 184 pKa values of complexes and oxoacids that were measured, or follow from measured constants, ωB97M-V's values with no outer waters were 3.7 powers of ten off on average (61% of their mean size), with a mean error of −1.6. The other methods' average misses were: PBE0-D3(BJ) 3.7, r²SCAN-D4 3.6, LC-ωPBE-D3(BJ) 3.8, CCSD(T) 4.3 (on 98). Between like-charged cases that differ only in the ion or the ligand, the 1583 changes were off by 91% of their measured mean size, and 87% of the 1256 of a power of ten or more had the right sign. Within one oxidation state, the 564 changes were off by 118% of their measured mean size, and 85% of the 363 of a power of ten or more had the right sign. The check of ωB97M-V, whose marks were 2 powers of ten, 50% and 85%, was missed. For the 51 with this case's charges, the mean error was −1.4, with a standard deviation of 3.9. For the 2 with this ion, the mean error was +3.6. Too few have this ligand to give an error for those.", "pKa": {"ωB97M-V": -6.7, "PBE0-D3(BJ)": -4.0, "r²SCAN-D4": -5.2, "LC-ωPBE-D3(BJ)": -4.0}, "agreement": "The 4 methods agree in sign, and span 2.7, or 40% of ωB97M-V's value. They share the structures and the model of the water, whose errors aren't in that spread.", "in_another_continuum": {"ωB97M-V in C-PCM": -8.9}}], "free_energy's_parts_kJ_per_mol": {"ωB97M-V energy in a vacuum": 1164.5, "ωB97M-V SMD solvation": -41.5, "the protons' cited hydration": -1112.5, "B3LYP-D4 nuclear motion, with spin and symmetry": -48.7, "total with no outer waters": -38.3, "ωB97M-V change to the model with outer waters": 38.8, "total with 12 outer waters": 0.5}, "species": [{"species": "[Ge(C₃H₂O₄)₂(H₂O)₂]", "spin": "singlet", "coordination_number": 6, "shape": "octahedral", "opposite_each_other": ["H₂O and carboxyl O of C₃H₂O₄", "H₂O and carboxyl O of C₃H₂O₄", "carboxyl O of C₃H₂O₄ and carboxyl O of C₃H₂O₄"], "bonds_to_the_centre": [{"donor": "carboxyl O of C₃H₂O₄", "B3LYP-D4_lengths_Å": [1.855, 1.856, 1.865, 1.866], "ωB97M-V_bond_orders": [0.58, 0.58, 0.56, 0.56]}, {"donor": "H₂O", "B3LYP-D4_lengths_Å": [2.003, 2.006], "ωB97M-V_bond_orders": [0.41, 0.41]}], "ωB97M-V_charges_e": {"Ge": 1.72, "C₃H₂O₄, on average": -1.14, "H₂O, on average": 0.28}, "most_positive_proton": {"on": "O", "ωB97M-V_charge_e": 0.462, "B3LYP-D4_bond_length_Å": 0.976}, "ωB97M-V_levels_eV": {"highest filled": -10.48, "lowest empty": 0.508}, "ωB97M-V_dipole_D": 15.69, "ωB97M-V_SMD_solvation_energy_kJ_per_mol": -243.4, "B3LYP-D4_zero_point_energy_kJ_per_mol": 424.3, "symmetry_number": 1.0, "searched": {"relaxations by the learned potential": 616, "constitutions ranked by DFT": 55, "forms that DFT began to relax": 13}, "other_forms": [{"form": "[Ge(C₃H₂O₄)(C₃H₃O₄)(OH)(H₂O)₂]", "spin": "singlet", "shape": "octahedral", "donors": {"carboxyl O of C₃H₃O₄": 1, "carboxyl O of C₃H₂O₄": 2, "H₂O": 2, "OH": 1}, "the_ligands'_movable_protons_are_on": {"carboxyl O": 1}, "free_energy_above_it_with_no_outer_waters_kJ_per_mol": {"ωB97M-V": 6.9, "PBE0-D3(BJ)": 5.6, "r²SCAN-D4": 2.4, "LC-ωPBE-D3(BJ)": 11.5}}, {"form": "[Ge(C₃H₃O₄)₂(OH)₂(H₂O)]", "spin": "singlet", "shape": "trigonal bipyramidal", "donors": {"carboxyl O of C₃H₃O₄": 2, "OH": 2, "H₂O": 1}, "the_ligands'_movable_protons_are_on": {"carboxyl O": 2}, "free_energy_above_it_with_no_outer_waters_kJ_per_mol": {"ωB97M-V": 18.5, "PBE0-D3(BJ)": 17.5, "r²SCAN-D4": 19.4, "LC-ωPBE-D3(BJ)": 24.0}}], "B3LYP-D4_harmonic_wavenumbers_cm⁻¹": "40 44 53 79 89 104 108 110 132 183 186 196 240 248 259 281 307 321 335 379 392 395 415 440 450 461 469 503 550 569 572 638 640 741 752 753 767 817 821 948 955 966 967 983 988 1167 1173 1262 1278 1310 1312 1323 1359 1382 1384 1562 1570 1703 1704 1733 1746 3047 3047 3172 3172 3683 3689 3758 3759", "B3LYP-D4_atoms_Å": "Ge 0.000 0.000 0.000; O 1.366 -1.267 -0.078; C 1.511 -2.187 -1.012; O 2.450 -2.967 -0.975; C 0.508 -2.217 -2.150; C -0.948 -1.979 -1.800; O -1.236 -1.030 -0.923; O -1.843 -2.614 -2.332; H 0.799 -1.403 -2.840; H 0.600 -3.164 -2.691; O 0.495 0.958 -1.523; C 1.600 1.664 -1.661; O 1.839 2.246 -2.707; C 2.579 1.694 -0.502; C 1.997 1.808 0.893; O 0.929 1.083 1.187; O 2.510 2.515 1.743; H 3.127 0.735 -0.534; H 3.304 2.500 -0.658; O -0.650 -0.909 1.666; O -1.532 1.272 0.218; H -0.583 -0.389 2.488; H -1.555 -1.271 1.624; H -2.421 0.902 0.062; H -1.564 1.766 1.058", "forms_compared_with_outer_waters": {"about": "Each is from its own search, and as DFT left it. Their free energies are by ωB97M-V and the learned potential's vibrations, and are unsure by about 10 kJ/mol. ", "forms": [{"form": "[Ge(C₃H₂O₄)₂(H₂O)₂]", "spin": "singlet", "shape": "octahedral", "donors": {"carboxyl O of C₃H₂O₄": 4, "H₂O": 2}, "free_energy_kJ_per_mol": 0}, {"form": "[Ge(C₃H₂O₄)(C₃H₃O₄)(OH)(H₂O)₂]", "spin": "singlet", "shape": "octahedral", "donors": {"carboxyl O of C₃H₃O₄": 1, "carboxyl O of C₃H₂O₄": 2, "H₂O": 2, "OH": 1}, "the_ligands'_movable_protons_are_on": {"carboxyl O": 1}, "free_energy_kJ_per_mol": 25}]}, "its_clusters_with_outer_waters": [{"hydrogen_bonds_given_to_the_outer_waters": 4, "hydrogen_bonds_taken_from_them": 6, "ωB97M-V_charge_on_them_e": 0.19, "B3LYP-D4_bonds_to_the_centre_Å": {"carboxyl O of C₃H₂O₄": [1.866, 1.867, 1.902, 1.912], "H₂O": [1.913, 1.914]}, "ωB97M-V_chemical_potential_less_that_with_no_outer_waters_kJ_per_mol": -61.3}], "the_first_cluster's_B3LYP-D4_atoms_Å": "Ge 0.000 0.000 0.000; O 1.209 -1.468 -0.030; C 1.346 -2.372 -0.971; O 2.194 -3.249 -0.883; C 0.448 -2.283 -2.194; C -0.977 -1.841 -1.958; O -1.197 -0.823 -1.173; O -1.925 -2.396 -2.517; H 0.902 -1.524 -2.856; H 0.458 -3.241 -2.722; O 0.908 0.841 -1.458; C 2.136 1.296 -1.450; O 2.634 1.814 -2.444; C 2.964 1.141 -0.186; C 2.244 1.380 1.121; O 1.049 0.875 1.271; O 2.768 2.008 2.039; H 3.311 0.092 -0.166; H 3.845 1.788 -0.247; O -0.902 -0.859 1.454; O -1.209 1.482 0.057; H -0.574 -0.676 2.397; H -1.928 -0.903 1.432; H -2.124 1.375 -0.377; H -1.329 1.911 0.981; O -4.177 -1.298 -1.206; H -3.484 -1.739 -1.745; H -5.053 -1.619 -1.528; O 0.057 -0.475 3.832; H -0.472 -0.773 4.587; H 0.272 0.479 3.992; O -1.513 2.603 2.349; H -2.252 2.201 2.831; H -0.725 2.482 2.935; O 1.482 2.235 -5.001; H 0.666 1.713 -4.827; H 1.950 2.152 -4.145; O 0.711 2.169 3.915; H 1.518 2.191 3.347; H 0.914 2.688 4.709; O -2.913 2.134 -3.648; H -3.179 1.904 -2.727; H -2.724 3.084 -3.626; O -6.620 -2.169 -2.104; H -7.212 -2.467 -1.395; H -7.114 -1.465 -2.553; O -3.452 -1.078 1.413; H -3.882 -0.261 1.711; H -3.757 -1.205 0.478; O 2.260 -1.885 2.638; H 1.988 -1.788 1.706; H 1.552 -1.426 3.132; O -3.527 1.305 -1.090; H -4.223 1.789 -0.620; H -3.840 0.361 -1.158; O -1.615 -4.512 -4.329; H -2.314 -5.140 -4.093; H -1.713 -3.780 -3.681; O -0.590 0.678 -3.998; H -1.413 1.206 -3.866; H -0.132 0.712 -3.138"}, {"species": "[Ge(C₃H₂O₄)₂(OH)(H₂O)]⁻", "spin": "singlet", "coordination_number": 6, "shape": "octahedral", "opposite_each_other": ["H₂O and carboxyl O of C₃H₂O₄", "OH and carboxyl O of C₃H₂O₄", "carboxyl O of C₃H₂O₄ and carboxyl O of C₃H₂O₄"], "bonds_to_the_centre": [{"donor": "carboxyl O of C₃H₂O₄", "B3LYP-D4_lengths_Å": [1.893, 1.894, 1.902, 1.912], "ωB97M-V_bond_orders": [0.52, 0.52, 0.52, 0.51]}, {"donor": "OH", "B3LYP-D4_lengths_Å": [1.809], "ωB97M-V_bond_orders": [0.7]}, {"donor": "H₂O", "B3LYP-D4_lengths_Å": [2.064], "ωB97M-V_bond_orders": [0.35]}], "ωB97M-V_charges_e": {"Ge": 1.7, "C₃H₂O₄, on average": -1.22, "OH": -0.49, "H₂O": 0.24}, "most_positive_proton": {"on": "O", "ωB97M-V_charge_e": 0.45, "B3LYP-D4_bond_length_Å": 0.974}, "ωB97M-V_levels_eV": {"highest filled": -10.238, "lowest empty": 0.705}, "ωB97M-V_dipole_D": 7.55, "ωB97M-V_SMD_solvation_energy_kJ_per_mol": -285.0, "B3LYP-D4_zero_point_energy_kJ_per_mol": 393.4, "symmetry_number": 0.5, "searched": {"relaxations by the learned potential": 308, "constitutions ranked by DFT": 28, "forms that DFT began to relax": 9}, "other_forms": [{"form": "[Ge(C₃H₂O₄)(C₃H₃O₄)(OH)₂]⁻", "spin": "singlet", "shape": "trigonal bipyramidal", "donors": {"carboxyl O of C₃H₂O₄": 2, "carboxyl O of C₃H₃O₄": 1, "OH": 2}, "the_ligands'_movable_protons_are_on": {"carboxyl O": 1}, "free_energy_above_it_with_no_outer_waters_kJ_per_mol": {"ωB97M-V": 7.5, "PBE0-D3(BJ)": -2.4, "r²SCAN-D4": 3.5, "LC-ωPBE-D3(BJ)": 4.3}}, {"form": "[Ge(C₃H₂O₄)₂(OH)]⁻", "spin": "singlet", "shape": "trigonal bipyramidal", "donors": {"carboxyl O of C₃H₂O₄": 4, "OH": 1}, "free_energy_above_it_with_no_outer_waters_kJ_per_mol": {"ωB97M-V": 8.0, "PBE0-D3(BJ)": 1.6, "r²SCAN-D4": 9.2, "LC-ωPBE-D3(BJ)": 3.2}}], "B3LYP-D4_harmonic_wavenumbers_cm⁻¹": "44 48 56 85 110 117 126 148 191 196 215 230 249 254 264 289 290 304 319 357 369 373 436 448 455 457 537 561 567 641 642 643 722 741 746 815 818 942 957 961 968 970 985 989 1170 1176 1288 1300 1308 1313 1356 1381 1385 1391 1561 1674 1676 1701 1718 3054 3055 3167 3169 3710 3788 3798", "B3LYP-D4_atoms_Å": "Ge 0.000 0.000 0.000; O -0.640 0.020 -1.801; C 0.058 -0.163 -2.895; O -0.484 -0.164 -3.995; C 1.548 -0.408 -2.761; C 2.276 0.439 -1.734; O 1.697 0.636 -0.576; O 3.387 0.900 -1.972; H 1.666 -1.460 -2.443; H 2.028 -0.295 -3.738; O 0.341 -3.975 -0.364; C -0.155 -2.854 -0.324; O 0.586 -1.798 -0.092; C -1.637 -2.653 -0.583; C -2.359 -1.620 0.265; O -1.750 -0.492 0.533; O -3.499 -1.830 0.666; H -1.728 -2.316 -1.631; H -2.153 -3.615 -0.498; O 0.437 0.300 1.729; O -0.676 1.949 -0.073; H 1.340 0.648 1.795; H -1.358 2.123 -0.746; H -1.022 2.280 0.775", "forms_compared_with_outer_waters": {"about": "Each is from its own search, and as DFT left it. Their free energies are by ωB97M-V and the learned potential's vibrations, and are unsure by about 10 kJ/mol. ", "forms": [{"form": "[Ge(C₃H₂O₄)₂(OH)(H₂O)]⁻", "spin": "singlet", "shape": "octahedral", "donors": {"carboxyl O of C₃H₂O₄": 4, "OH": 1, "H₂O": 1}, "free_energy_kJ_per_mol": 0}, {"form": "[Ge(C₃H₂O₄)(C₃H₃O₄)(OH)₂]⁻", "spin": "singlet", "shape": "trigonal bipyramidal", "donors": {"carboxyl O of C₃H₂O₄": 2, "carboxyl O of C₃H₃O₄": 1, "OH": 2}, "the_ligands'_movable_protons_are_on": {"carboxyl O": 1}, "free_energy_kJ_per_mol": 37}]}, "its_clusters_with_outer_waters": [{"hydrogen_bonds_given_to_the_outer_waters": 3, "hydrogen_bonds_taken_from_them": 8, "ωB97M-V_charge_on_them_e": -0.19, "B3LYP-D4_bonds_to_the_centre_Å": {"carboxyl O of C₃H₂O₄": [1.903, 1.905, 1.913, 1.926], "OH": [1.818], "H₂O": [1.947]}, "ωB97M-V_chemical_potential_less_that_with_no_outer_waters_kJ_per_mol": -29.6}], "the_first_cluster's_B3LYP-D4_atoms_Å": "Ge 0.000 0.000 0.000; O -0.450 0.119 -1.869; C 0.342 0.031 -2.887; O -0.085 0.242 -4.031; C 1.782 -0.369 -2.666; C 2.474 0.273 -1.478; O 1.785 0.521 -0.402; O 3.676 0.535 -1.533; H 1.785 -1.457 -2.479; H 2.367 -0.184 -3.573; O 0.228 -3.945 -0.776; C -0.243 -2.816 -0.628; O 0.502 -1.833 -0.216; C -1.697 -2.556 -0.972; C -2.445 -1.520 -0.161; O -1.813 -0.493 0.311; O -3.663 -1.642 0.020; H -1.709 -2.198 -2.017; H -2.250 -3.501 -0.954; O 0.338 0.018 1.786; O -0.597 1.854 0.019; H 1.297 -0.123 2.002; H -1.472 2.014 -0.512; H -0.728 2.196 0.951; O -1.037 -1.965 3.141; H -0.562 -1.260 2.640; H -1.911 -2.005 2.727; O -4.780 0.919 0.080; H -4.862 1.239 0.991; H -4.429 0.003 0.165; O 2.918 -0.441 2.479; H 3.085 -0.246 3.414; H 3.583 0.096 1.979; O -5.140 -2.724 -2.144; H -4.661 -2.432 -1.343; H -4.625 -2.329 -2.881; O 4.742 0.980 0.986; H 4.378 0.890 0.073; H 4.693 1.928 1.181; O -3.613 -1.612 -4.222; H -4.125 -1.593 -5.045; H -3.352 -0.672 -4.059; O -2.725 0.963 -3.760; H -1.769 0.766 -3.927; H -2.998 1.554 -4.479; O -0.792 2.328 2.624; H -0.305 1.468 2.599; H -0.158 2.974 2.970; O -2.770 2.243 -1.269; H -2.745 1.804 -2.152; H -3.498 1.789 -0.777; O 0.592 -1.686 -5.915; H 0.442 -0.899 -5.346; H 0.302 -1.413 -6.799; O -1.343 -3.264 -4.564; H -0.685 -2.736 -5.064; H -2.114 -2.667 -4.454; O 3.034 -3.881 -0.704; H 2.051 -3.933 -0.712; H 3.327 -4.753 -1.008"}], "run_times": ["a search by a learned potential (OrbMol-v2, with a cheap continuum), with single points by B3LYP-D4 in C-PCM water in PySCF (31 atoms): 1,064 s on 16 vCPUs (AMD EPYC).", "relaxation of the likeliest forms by B3LYP-D4 in C-PCM water, in PySCF, 3 runs (27 to 31 atoms): 682 to 949 s each on 16 vCPUs (AMD EPYC).", "a search by a learned potential (OrbMol-v2, with a cheap continuum), with single points and forces by B3LYP-D4 in C-PCM water in PySCF, 2 runs (30 to 31 atoms): 1,107 to 1,246 s each on 16 vCPUs (AMD EPYC).", "a search by a learned potential (OrbMol-v2, with a cheap continuum), with single points by B3LYP-D4 in C-PCM water in PySCF (3 atoms): 18 s on 8 vCPUs (AMD EPYC).", "relaxation of the likeliest forms by B3LYP-D4 in C-PCM water, in PySCF (3 atoms): 17 s on 4 vCPUs (AMD EPYC).", "vibrations by B3LYP-D4 in C-PCM water, in PySCF (3 atoms): 5 s on 4 vCPUs (AMD EPYC).", "def2-TZVPD single points in PySCF, in four functionals in SMD water, and in ωB97M-V also in C-PCM and a vacuum (3 atoms): 11 s on 4 vCPUs (AMD EPYC).", "def2-TZVPD single points in PySCF, in four functionals in SMD water, and in ωB97M-V also in C-PCM and a vacuum, 12 runs (21 to 28 atoms): 707 to 1,722 s each on 8 vCPUs (AMD EPYC, Intel Xeon).", "vibrations by B3LYP-D4 in C-PCM water, in PySCF, 6 runs (21 to 28 atoms): 796 to 2,177 s each on 16 vCPUs (AMD EPYC, Intel Xeon).", "a search of outer waters by a learned potential (OrbMol-v2, with a cheap continuum), 4 runs (60 to 64 atoms): 694 to 1,800 s each on 32 vCPUs (AMD EPYC, Intel Xeon).", "relaxation with outer waters by B3LYP-D4 in C-PCM water, in PySCF, 4 runs (60 to 64 atoms): 1,341 to 1,816 s each on 32 vCPUs (AMD EPYC).", "def2-TZVPD single points in PySCF, in three functionals in SMD water (64 atoms): 1,101 s on 60 vCPUs (Intel Xeon).", "def2-TZVPD single points in PySCF, in three functionals in SMD water, 3 runs (60 to 61 atoms): 1,275 to 1,521 s each on 32 vCPUs (AMD EPYC).", "vibrations with outer waters by B3LYP-D4 in C-PCM water, in PySCF, 8 runs (60 to 61 atoms): 2,582 to 4,052 s each on 32 vCPUs (AMD EPYC)."]}